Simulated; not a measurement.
{"formula": "Mn3B4", "space_group": "Immm", "property": "relaxed structure and ground state", "method": {"name": "PBE+D3", "program": "dft", "in_general": "The crystal is relaxed with density functional theory in a plane-wave PAW code, using PBE+D3, with spin. That is PBE, a GGA functional, with the D3(BJ) correction for dispersion forces. DFT starts from a learned potential's guess (PET-MAD or PET-OMat) where that lies near the starting structure, and from the starting structure too where the guess goes far. A few collinear magnetic orders are tried wherever a moment survives, and the relaxation keeps the starting symmetry unless such an order lowers it. All this is at 0 K, for perfectly ordered crystals, without zero-point energy, spin–orbit coupling or a Hubbard U."}, "structure": {"cell": {"a": 2.931, "b": 2.948, "c": 12.563}, "sites": [["Mn", "2a", 0, 0, 0], ["Mn", "4j", 0.5, 0, 0.1852], ["B", "4i", 0, 0, 0.4327], ["B", "4j", 0.5, 0, 0.356]], "relaxed_in": "PBE+D3", "starting_structure": "a measured one from the Crystallography Open Database", "before_relaxation": {"space_group": "Immm", "cell": {"a": 2.96, "b": 3.032, "c": 12.86}, "sites": [["Mn", "2a", 0, 0, 0], ["Mn", "4j", 0.5, 0, 0.186], ["B", "4i", 0, 0, 0.443], ["B", "4j", 0.5, 0, 0.371]]}}, "values": {"volume_Å3_per_atom": 7.75, "density_g_per_cm3": 6.37, "formation_energy_eV_per_atom": -0.466, "band_gap_eV": 0.0, "magnetic_order": "ferrimagnetic", "net_spin_moment_μB_per_formula_unit": 2.02, "largest_atomic_spin_moment_μB": 1.58}, "measured": ["Measured at an unlisted temperature: a = 2.960 Å, b = 3.032 Å and c = 12.860 Å (Acta Chemica Scandinavica, 1950; COD 1511484). The relaxed volume is 6.0% smaller. Only the cell is compared, since that entry's coordinates are uncertain."], "notes_on_the_results": {"notes": ["Relaxed Mn₃B₄: space group Immm, 7 atoms in the primitive cell, 7.75 Å³ per atom, 6.37 g/cm³", "Neighbours: Mn1 has 12 B (8 at 2.24 and 4 at 2.33 Å) and 8 Mn (4 at 2.75, 2 at 2.93 and 2 at 2.95 Å). Mn2 has 7 B (2 at 2.09, 4 at 2.14 and 1 at 2.15 Å) and 10 Mn at 2.64 to 2.95 Å. B1 has 3 B (1 at 1.69 and 2 at 1.75 Å) and 6 Mn (2 at 2.09 and 4 at 2.24 Å). B2 has 2 B at 1.75 Å (113° apart) and 7 Mn (4 at 2.14, 1 at 2.15 and 2 at 2.33 Å).", "DFT ends in this structure both from the starting structure and from a learned potential's guess.", "Formation energy: −0.466 eV per atom, from antiferromagnetic γ-Mn (space group I4/mmm, not its usual form) and α-rhombohedral B (space group R-3m).", "Magnetism: ferrimagnetic, with a net moment of 2.02 μB per formula unit (μ₀M = 0.434 T). Spins are parallel out to 2.64 Å, and opposed in all of the Mn1–Mn2 pairs at 2.75 Å and in none of the Mn1–Mn1 pairs at 2.93 Å. The moments within atomic spheres, whose radii are about 0.4 of each atom's shortest bond and so grow with it, are Mn1 −1.28, Mn2 1.58, B2 −0.03 μB.", "This is the lowest state found from 18 collinear starts. On the structure relaxed from parallel spins, rougher runs with fewer k-points give the states these energies in meV per Mn, by the share of pairs that are opposed: this order (none of Mn2–Mn2 at 2.63 Å and all of Mn1–Mn2 at 2.78 Å), −17.1; none of Mn2–Mn2 at 2.63 Å and half of Mn1–Mn2 at 2.78 Å, −8.7; parallel, 0; all of Mn2–Mn2 at 2.63 Å and all of Mn1–Mn2 at 2.78 Å, +65. With each relaxed and with the full k-points, this state lies 21 meV per Mn below parallel spins. The list leaves out further states, from +73 up.", "Band gap (PBE+D3): none, so it is a metal. The density of states at the Fermi level, averaged over about 0.1 eV, is 0.35 per eV per atom. Its spin polarisation is 13%, in favour of the minority spin."]}, "run_times": {"this_calculation": ["PBE+D3 single point, 21 runs: from 4 s (7 atoms, 160 k-points, spin-polarised) to 20 s (14 atoms, 288 k-points, spin-polarised, light settings) on 4 vCPUs (AMD EPYC), summing to 3.3 min.", "PBE+D3 single point, 3 runs (14 atoms, spin-polarised): from 5 s (256 k-points, light settings) to 14 s (784 k-points) on 16 vCPUs (AMD EPYC), summing to 30 s.", "PBE+D3 relaxation, 4 runs (spin-polarised): from 5 s (7 atoms, 675 k-points, 7 steps) to 11 s (14 atoms, 405 k-points, 8 steps) on 16 vCPUs (AMD EPYC), summing to 31 s.", "PBE+D3 relaxation, 2 runs (7 atoms): 7 s (243 k-points, spin-polarised, 7 steps) and 11 s (675 k-points, 8 steps) on 4 vCPUs (AMD EPYC).", "PBE+D3 single point with band energies (7 atoms, 1,568 k-points, bands at 623 k-points, spin-polarised): 9 s on 16 vCPUs (AMD EPYC).", "s-dftd3, D3 dispersion energies at several volumes (7 atoms): 1 s on 4 vCPUs (AMD EPYC).", "Together these used 33 vCPU-minutes."]}}